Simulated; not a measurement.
{"formula": "CeRh2As2", "space_group": "P4/nmm", "property": "Bader charges", "method": {"name": "r²SCAN, with Bader's analysis of the density", "program": "our DFT code", "known_error": "In our tests on over 100 crystals, our DFT code's and VASP's mean charges of an element differed by 0.01 e in the median, and by about 0.3 e at most, in perchlorates, where our DFT code's match a calculation with all the electrons."}, "notes": ["Sites are numbered by element in the order of the structure's list, and are given only where an element's atoms differ by 0.05 e or more.", "A Bader charge is not an oxidation state: in a salt it's usually smaller, and in an alloy it also counts how the atoms share the space.", "Our own script averages the atoms' charges, and gives any maximum of the density on a bond between two like atoms of a non-metal or metalloid to those atoms.", "Electrons between the atoms, as in an electride, count as an atom's unless the density has a maximum there.", "The remaining notes are on the crystal's structure and ground state.", "r²SCAN leaves the 4f electron of trivalent Ce at the Fermi level, which can make an insulator a metal. A partly filled 4f shell has several states in r²SCAN, and a calculation can end in one that is up to 0.1 eV per atom above the lowest.", "r²SCAN can give a metal moments that are too large, or that the real one lacks, and can choose the wrong order."], "structure": {"origin_choice": 2, "cell": {"a": 4.324, "c": 9.763}, "sites": [["Ce", "2c", 0.25, 0.25, 0.2555], ["Rh", "2a", 0.75, 0.25, 0], ["Rh", "2c", 0.25, 0.25, 0.6166], ["As", "2b", 0.75, 0.25, 0.5], ["As", "2c", 0.25, 0.25, 0.8657]], "relaxed_in": "r²SCAN", "starting_structure": "a calculated one from the Materials Project"}, "values": {"mean_charges_e": {"Ce": 1.59, "Rh": -0.5, "As": -0.3}, "charges_of_unlike_sites_e": {"Rh1": -0.41, "Rh2": -0.58, "As1": -0.23, "As2": -0.37}, "mean_basin_volumes_Å3": {"Ce": 20.0, "Rh": 18.1, "As": 17.5}}, "ground_state": {"method": "r²SCAN", "program": "our DFT code", "energy_above_hull_meV_per_atom": 0, "magnetic_order": "ferrimagnetic"}, "run_times": {"this_property": ["Our DFT code, r²SCAN single point with Bader charges (10 atoms, 486 k-points, spin-polarised): 1.7 min on 16 vCPUs (AMD EPYC)."]}}